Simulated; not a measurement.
{"formula": "HfNbFeSi2", "space_group": "C2/m", "property": "magnetic moments under pressure", "method": {"name": "r²SCAN, from cells of slightly less and more volume with the shape and atoms relaxed, at 0 K", "program": "dft", "known_error": "In our tests of r²SCAN on three strongly magnetic metals, the net moment's fall with pressure was within 12% of the measured one in two of them, but three times too small in YFe₂, and in 29 crystals whose d ln m/d ln V was 1 or more, another meta-GGA found no magnetic order in half, and typically differed by a factor of two in the rest."}, "notes": ["The values leave out spin–orbit coupling.", "The remaining notes are on the crystal's structure and ground state.", "r²SCAN puts the magnetic metals Cr, Fe and Co too low in energy beside many of their compounds, so one that has been made can seem unstable, most of all where that element is among its competing phases.", "r²SCAN can give a metal moments that are too large, or that the real one lacks, and can choose the wrong order."], "caution": "The crystal's structure or ground state is in some doubt; see the notes after the results.", "structure": {"cell": {"a": 9.553, "b": 3.873, "c": 9.234, "beta": 118.99}, "sites": [["Hf", "4i", 0.0022, 0, 0.1766], ["Nb", "4i", 0.1859, 0, 0.5946], ["Fe", "4i", 0.2787, 0, 0.1293], ["Si", "4i", 0.3514, 0, 0.9236], ["Si", "4i", 0.4836, 0, 0.6196]], "relaxed_in": "r²SCAN", "starting_structure": "a calculated one from the Open Quantum Materials Database"}, "values": {"log_moment_slope_with_log_volume": 5.51, "hydrostatic_bulk_modulus_GPa": 171}, "ground_state": {"method": "r²SCAN", "program": "dft", "energy_above_hull_meV_per_atom": 60, "magnetic_order": "antiferromagnetic"}, "notes_on_the_results": {"notes": ["With 2% less and more volume (steps of 0.02 in ln V), and the shape and atoms relaxed, in the same magnetic order, the pressure changes by +3.56 and −3.29 GPa, which is a bulk modulus of 171 GPa. Each 1% of volume changes a by 0.29%, b by 0.37% and c by 0.35%, and the angles too.", "The integral of the spin density's size, which is 0.33 μB per atom, changes by −12.10% when squeezed and by +9.93% when stretched, so d ln m/d ln V is 5.51.", "The remaining notes are on the crystal's structure and ground state.", "In its magnetic order, a distortion shifts atoms by up to 0.01 Å, which is averaged out in the structure that is given."]}, "run_times": {"this_property": ["r²SCAN relaxation in a fixed cell, 11 runs (20 atoms, 350 k-points, spin-polarised): from 3.2 min (4 steps) to 6.8 min (5 steps) on 16 vCPUs (Intel Xeon), summing to 58 min."]}}